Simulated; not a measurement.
{"title": "Selective deposition: Mo(CO)₆ [hexacarbonylmolybdenum] on a layer of the inhibitor iPrOH [isopropanol] on bare Mo(110)", "layer": {"each_molecule_binds_by": "iPrOH → C₃H₇O* + ½ H₂", "molecules_in_the_full_cell": 6, "molecules_per_nm2": 3.9, "note": "The layer is taken as given here, whether or not it would form and last at a process's temperature."}, "notation": "A star marks what is bound to the surface, and an inhibitor's group is written as its formula in square brackets.", "series": [{"series": "Selective deposition: Mo(CO)₆ [hexacarbonylmolybdenum] on a layer of iPrOH [isopropanol] on each surface", "what_changes": "the surface"}, {"series": "Selective deposition: each precursor on a layer of iPrOH [isopropanol] on bare Mo(110)", "what_changes": "the precursor"}, {"series": "Selective deposition: Mo(CO)₆ [hexacarbonylmolybdenum] on a layer of each inhibitor on bare Mo(110)", "what_changes": "the inhibitor"}], "method": {"slab": "The slab was cut from the bulk crystal, with 4 atomic layers. The lowest 2 are held at the bulk's places. Its pattern was then repeated in a wider cell. Learned potentials proposed the layer's packing. For this record DFT relaxed all but the 44 held atoms of the slab's 154 (Mo₈₈C₁₈H₄₂O₆), in a periodic cell of 12.96 by 13.34 Å at 117° (1.54 nm²) that is 30 Å high. Those atoms and that height are the full layer's.", "dft": "Plane-wave PAW DFT, with a cutoff of 540 eV (around which the plane waves fade out), a 2×2 mesh of k-points shifted from Γ by 0.5 and 0.5 of a step, Gaussian smearing of 0.2 eV and a dipole correction. Each gas is one molecule in a box, at the same cutoff. Structures were converged on r²SCAN+rVV10's own forces, to 0.05 eV/Å, or at worst 0.1, unless a doubt says otherwise, by our optimiser, in which a learned potential only chooses the next point. Each energy is then a single point with a search for lower electronic states, magnetic ones included. The values in optB88-vdW and rev-vdW-DF2 are such single points on r²SCAN+rVV10's structures, and not those methods' own minima or saddles.", "search": "The structures were proposed by the potential PET-MAD (PET-MAD-S 1.6, learned from r²SCAN without spin), with D3(BJ) added. For binding, the whole precursor was dropped on the layer from up to 32 starts, and the lowest were briefly annealed with the layer. A reaction's own start counts as bound too, unless the potential's way in to it has a hump that would hinder it. A lower start behind such a hump is noted, or listed as a reaction if it binds by over 1.8 eV. Each search's energies count from the lowest, in DFT, of a few forms of the layer alone, among them any lower one that it had itself made. These reactions were searched, unless a note says otherwise: the sort that is fastest on the clean face and up to two others, at the roomiest places that the layer leaves, and the likeliest of a few sorts of attack on the inhibitor. For each, the precursor was lowered into the layer from up to 32 starts, held with its bonds half made, and annealed. The lowest structures were climbed to saddles, or scanned along those bonds. Where the top was low, the precursor was also drawn back out by stages, to look for a higher point on its way in. DFT then converged the best path's top and its products, but didn't follow the path between them. A saddle has a negative curvature in DFT along the reacting bonds, and may have soft unstable motions besides. Where none was reached, the top is a structure that springs held, without the springs' energy, which can lie above or below the true saddle. Where the way in has a top too, the values are for the one whose free energy at 500 K is estimated to be higher, and each rate takes whichever is higher by its own method and temperature. A second learned potential also annealed some of the best structures, and its structure is used where DFT found that clearly lower. A lower pose or path, or another reaction altogether, may exist.", "states": "All of these are r²SCAN+rVV10's, unless a key names another method. An atom's number is its place in the cell, and a bonded neighbour is any atom within about 1.3 times the sum of the covalent radii, which at a saddle can be a mere contact. Energies count from the surface before the step, with any arriving gas far away. The dipole is the whole cell's, and is positive where its positive end is on top. The room above a site is the mean distance to the inhibitors' nearest heavy atom from points 1.5, 3 and 4.5 Å above it, each counted up to 6 Å. Positions are those of the precursor and the atoms that hold it, with the vacuum along +z.", "rates": "Rates are by transition-state theory, from each named method's energies on r²SCAN+rVV10's structures, with a value for each temperature. The spread is the range of the methods' logarithms. rev-vdW-DF2 and optB88-vdW are close kin, so their agreement shows little. Gases are ideal, with their translation, rigid rotation, symmetry number and spin. Estimated vibrations come from a rule of ours, which turns a gas's rigid motions into soft vibrations and is fitted to calculated ones, so their prefactors are only typical ones. On 919 calculated states, most of them outside that fit, it misses the free energy's thermal part by 12% on average (about 13-fold in a rate at 280 °C), and by far more with bulky ligands, so it's shifted to match a like calculated state where there is one. For a bulky precursor that is bonded or reacting on an insulator's layer, that shift instead comes from fits of ours to how tightly its structure is held, made on about 4,000 calculated states. With each face left out in turn, they miss those states' thermal part by 5% on average (about threefold in a rate at 250 °C). They're less sure in the most crowded states, and at a top that is no saddle. On a conductor's layer the same fits are used, and are less sure, since they were made on insulators. They're corrected there by half of their mean miss on the clean face, for that precursor or else for others. Every site is taken to cover 0.2 nm², to match the calculated one, to ignore its neighbours and to trap each molecule that strikes it while it's empty. Desorption follows from that by detailed balance. “At once” marks a constant over kT/h, about 10¹³ s⁻¹, where this theory fails and no spread is given. A reaction's rate is how fast an unreacted site is converted for good, if that were its only reaction. A product can fall back until its by-product leaves, or until a further step uses it up, which is assumed to take a second. Only the time that a site spends unreacted is counted, so a rate can exceed that step's. A reaction with no barrier, whose product lies below the bound molecule, is taken straight from the gas, with no wait as that molecule, so its rate is an upper limit. The rate includes the wait for a molecule, so it can't exceed the collisions, and methods that all reach that limit may still differ on the barrier. Tunnelling, other conformers and a weakly bound molecule's free gliding are left out, so the spread isn't the whole error. These are single steps on an ideal face, and not rates of growth."}, "known_errors": ["This method's transition states missed our check against measurements: r²SCAN+rVV10 put 18 of 19, mostly of small molecules on silicon and metals, lower against the gas than experiments do, and was off by 0.38 eV on average (76% of their mean size, or 3.7 decades in a rate at 250 °C), and rev-vdW-DF2 by 0.30 eV (59%). A second check judged r²SCAN+rVV10's mean errors by pass marks that we fixed beforehand. Its measurements are mostly of small molecules, and its desorptions mostly of weakly bound ones, near 200 K. The 55 free-energy barriers to desorption from metals were 22% off, mostly too high, which passes, but is no better than guessing one value for all (rev-vdW-DF2 was 30% off, mostly too low, and misses). Without Au and Ag r²SCAN+rVV10's error is 32%, which would miss. The 31 on bare oxides and graphite were 18% off, which passes (rev-vdW-DF2 was 29% off, and misses). The 20 prefactors of desorption were 1.5 decades off, mostly too high, which only just passes, but is no better than guessing one value for all. The 16 free-energy barriers to a first reaction on metals were 26% off, mostly too low, which misses (rev-vdW-DF2 was 26% off, mostly too low, and misses). The 14 free-energy barriers to a layer's decomposition on metals were 51% off, mostly too high, which misses, and is no better than guessing one value for all (rev-vdW-DF2 was 50% off, and misses). The worst was four times too high, in a perfect layer that left its fragments no free site, and 3 more layers gave no value. The 10 chances that a precursor reacts at a collision were 4.2 decades off, too high in 8, which misses, and is no better than guessing one value for all (rev-vdW-DF2 was 4.0 decades off, too high in 8, and misses). About half of those references are our estimates from the dose that saturates a face, whereas the calculation is for its best site. The 12 chances that H₂ or CH₄ reacts at a collision with a metal were 1.6 decades off, too high in 12, which passes (rev-vdW-DF2 was 1.0 decades off, too high in 10, and passes). The 43 full layers' densities were 27% off, which misses. On metals the outcome was right for 42 of 43 molecules that react on heating, and 18 of 27 that leave whole, which misses. Another 5 of its slowest cases hadn't ended. No rate was checked for a precursor of Mo, Ru or Hf, on a native oxide, or for any precursor on a layer.", "The layer is one packing in a small periodic cell, on an ideal slab, and a missing molecule repeats in every cell. A real layer has a range of gaps, and boundaries and dirt, and can spread aside to make room. A co-reactant can also change it, as by hydrolysing a silane's remaining ligands. So these numbers don't say whether a real film grows. No barrier in a layer has been checked against a measurement.", "Forty cases on layers were searched again, from another seed and with twice the effort. In r²SCAN+rVV10, 76 bound states moved by 0.06 eV on average (5% of the binding), and three were lower by 0.2 to 0.9 eV. 126 reactions' tops moved by 0.15 eV (13% of their mean distance from the gas's level): 12 were lower by 0.2 to 1.3 eV, and 14 higher by 0.2 to 1.0. So the fastest rate at 250 °C moved over a hundredfold on 17 of 75 faces. Both searches share their potentials and their rules for sites, and can miss the same path.", "Outside the rates, energies are electronic ones, extrapolated to no smearing, with no zero-point, thermal or entropy terms and no spin–orbit coupling. They hold for this slab and coverage, and the slab's size wasn't varied for this case.", "These are calculated steps on ideal slabs, and no forecast of whether or where a film grows, even where the methods agree. A rule that we built on such steps called 22 of 50 published cases of selective deposition rightly (44%), where always saying “no selectivity” gets 25."], "on_the_full_layer": {"the_layer_alone": {"room_above_the_roomiest_site_Å": 2.3, "work_function_eV": 2.6, "dipole_e_Å": 1.92}, "binding": {"value": {"quantity": "adsorption energy of the whole precursor, which is negative where it binds", "eV": {"r²SCAN+rVV10": -0.36, "optB88-vdW": -0.51, "rev-vdW-DF2": -0.25}, "agreement": "The slab's 3 methods with dispersion agree on the sign, and span 0.26 eV, or 72% of r²SCAN+rVV10's value."}, "held_by": "no bond or hydrogen bond, going by distances", "shortest_distances_Å": {"its O to the face's Mo": 3.57}, "height_of_its_Mo_above_the_undisturbed_layer's_highest_heavy_atom_Å": 2.9, "bader_charge_of_the_bound_molecule_e": -0.14}, "reactions": [{"sort": "scission of its Mo–CO bond", "equation": "Mo(CO)₆ → Mo(CO)₅* + CO*", "outcome": "Its products didn't keep their bonds as DFT relaxed them."}], "not_searched": ["No attack on the inhibitor was searched, since none of the usual sorts suits it and this precursor."], "rates": {"celsius": [150, 250, 350], "gas_pressure_Pa": 10, "log10_collisions_with_a_site_per_second": [4.2, 4.2, 4.1], "the_whole_molecule": {"vibrations": "estimated", "entropy_of_adsorption_J_per_mol_K_at_250_C_and_1_bar": -162, "desorption": {"log10_rate_constant_per_second": {"r²SCAN+rVV10": ["at once", "at once", "at once"], "rev-vdW-DF2": ["at once", "at once", "at once"], "optB88-vdW": [11.7, 12.6, "at once"]}}, "log10_share_of_sites_taken_if_it_did_not_react": {"r²SCAN+rVV10": [-9.2, -9.9, -10.3], "rev-vdW-DF2": [-10.6, -11.0, -11.2], "optB88-vdW": [-7.5, -8.5, -9.1], "spread": [3.1, 2.5, 2.1]}}}, "notes_on_the_results": {"doubts": ["No reaction with lasting products was found, which doesn't show that there is none."]}}, "on_the_layer_with_one_molecule_missing": {"the_layer_alone": {"room_above_the_roomiest_site_Å": 3.5, "work_function_eV": 2.81, "dipole_e_Å": 1.75}, "binding": {"value": {"quantity": "adsorption energy of the whole precursor, which is negative where it binds", "eV": {"r²SCAN+rVV10": -0.54, "optB88-vdW": -0.63, "rev-vdW-DF2": -0.38}, "agreement": "The slab's 3 methods with dispersion agree on the sign, and span 0.25 eV, or 46% of r²SCAN+rVV10's value."}, "held_by": "bonding of its O to the face's Mo", "shortest_distances_Å": {"its O to the face's Mo": 2.32}, "height_of_its_Mo_above_the_undisturbed_layer's_highest_heavy_atom_Å": 2.0, "bader_charge_of_the_bound_molecule_e": -0.28}, "reactions": [{"sort": "scission of its Mo–CO bond", "equation": "Mo(CO)₆ → Mo(CO)₅* + CO*"}, {"sort": "the reaction of a pose as DFT relaxed it", "equation": "Mo(CO)₆ → its products* (Mo–C parted)", "outcome": "A pose that the learned potential had reached from the gas, with springs keeping the precursor whole, reacted as DFT relaxed it. No barrier before that pose was searched for.", "doubts": ["Some of these results are doubtful; see the notes after them."], "values": [{"quantity": "reaction energy with all the products on the surface, from the layer and the gas apart", "eV": {"r²SCAN+rVV10": -4.78, "optB88-vdW": -4.01, "rev-vdW-DF2": -4.19}, "agreement": "The slab's 3 methods with dispersion agree on the sign, and span 0.77 eV, or 16% of r²SCAN+rVV10's value."}], "states": [{"state": "the products on the surface", "energy_eV": -4.78, "height_of_its_Mo_above_the_undisturbed_layer's_highest_heavy_atom_Å": -1.2, "bonded_neighbours_Å": {"Mo144": "C153 1.98, C145 1.98, C149 1.99, C151 2.30, C155 2.32, C147 2.55, Mo84 2.81, Mo71 3.03, Mo88 3.03, Mo79 3.32"}, "bader_charges_e": {"Mo144": 1.27}, "work_function_eV": 3.64, "dipole_e_Å": 1.02}], "notes_on_the_results": {"doubts": ["The search moved inhibitors by up to 1.8 Å across the face, and the energies include that. No barrier to those moves was calculated, so the layer may block more than this shows."]}}], "not_searched": ["No further reaction was searched, since in the learned potential the precursor reacts freely with the face itself."], "rates": {"celsius": [150, 250, 350], "gas_pressure_Pa": 10, "log10_collisions_with_a_site_per_second": [4.2, 4.2, 4.1], "the_whole_molecule": {"vibrations": "estimated", "entropy_of_adsorption_J_per_mol_K_at_250_C_and_1_bar": -174, "desorption": {"log10_prefactor_per_second_at_250_C": 17.0, "arrhenius_activation_energy_eV_at_250_C": {"r²SCAN+rVV10": 0.51, "optB88-vdW": 0.6}, "log10_rate_constant_per_second": {"r²SCAN+rVV10": [10.9, 12.1, 12.9], "rev-vdW-DF2": [12.8, "at once", "at once"], "optB88-vdW": [9.9, 11.2, 12.2], "spread": [2.9, null, null]}}, "log10_share_of_sites_taken_if_it_did_not_react": {"r²SCAN+rVV10": [-6.7, -8.0, -8.8], "rev-vdW-DF2": [-8.6, -9.5, -10.1], "optB88-vdW": [-5.7, -7.1, -8.0], "spread": [2.9, 2.4, 2.1]}}, "reactions": [{"equation": "Mo(CO)₆ → Mo(CO)₅* + CO*"}, {"equation": "Mo(CO)₆ → its products* (Mo–C parted)", "note": "No barrier was found on the path to its product, so its rate is an upper limit.", "vibrations": "estimated", "log10_rate_per_site_per_second_if_it_were_the_only_reaction": {"r²SCAN+rVV10": [4.2, 4.2, 4.1], "rev-vdW-DF2": [4.2, 4.2, 4.1], "optB88-vdW": [4.2, 4.2, 4.1], "spread": [0.0, 0.0, 0.0]}}]}}, "run_times": ["annealing of the layer with the learned potential PET-MAD and D3(BJ), 2 runs (143 to 154 atoms): 364 to 398 s each on 16 vCPUs (AMD EPYC).", "search for the precursor's poses on the layer with the learned potential PET-MAD and D3(BJ), 2 runs (156 to 167 atoms): 762 to 831 s each on 16 vCPUs (AMD EPYC).", "search for the precursor's reaction in the layer with the learned potential PET-MAD and D3(BJ), 2 runs (156 to 167 atoms): 3,039 to 5,186 s each on 16 vCPUs (AMD EPYC).", "r²SCAN+rVV10 relaxation of a molecule in the DFT code, with the learned potential PET-MAD choosing the steps (13 atoms): 85 s on 8 vCPUs (AMD EPYC).", "r²SCAN+rVV10 single point of a molecule in the DFT code, with a search for lower electronic states (13 atoms): 46 s on 8 vCPUs (AMD EPYC).", "r²SCAN+rVV10 relaxation, with the learned potential PET-MAD choosing the steps, 10 runs (143 to 167 atoms): 90 to 1,419 s each on 16 vCPUs (AMD EPYC, Intel Xeon).", "anneals by molecular dynamics, and relaxations with a learned potential, and not DFT, 3 runs (156 to 167 atoms): 47 to 152 s each on one shared H100.", "r²SCAN+rVV10 single point, with a search for lower electronic states, 7 runs (143 to 167 atoms): 1,225 to 4,748 s each on 16 vCPUs (AMD EPYC, Intel Xeon).", "rev-vdW-DF2 single point, with a search for lower electronic states, 7 runs (143 to 167 atoms): 622 to 2,445 s each on 16 vCPUs (AMD EPYC, Intel Xeon).", "optB88-vdW single point, with a search for lower electronic states, 7 runs (143 to 167 atoms): 506 to 3,056 s each on 16 vCPUs (AMD EPYC, Intel Xeon).", "rev-vdW-DF2 single point of a molecule in the DFT code, with a search for lower electronic states (13 atoms): 25 s on 8 vCPUs (AMD EPYC).", "optB88-vdW single point of a molecule in the DFT code, with a search for lower electronic states (13 atoms): 25 s on 8 vCPUs (AMD EPYC).", "r²SCAN+rVV10 search for a saddle in the DFT code, with the learned potential PET-MAD choosing the steps (156 atoms): 3,266 s on 16 vCPUs (Intel Xeon)."]}